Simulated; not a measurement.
{"formula": "KSrMnO4", "space_group": "P2_12_12_1", "property": "effective masses", "method": {"name": "r²SCAN+U without spin–orbit coupling or phonons, as the bare bands' conductivity masses, averaged over each edge's carriers at 300 K", "program": "The DFT code and BoltzTraP2 26.3.1"}, "notes": ["A carrier's mass is the harmonic mean over directions.", "The distance to the next band is the least at one k-point, among the states within 0.1 eV of the edge.", "A density-of-states mass is that of one band with both spins which would hold as many carriers.", "The moments are held in their order, which a real crystal may have lost at 300 K. Another order, even of nearly the same energy, can halve or double a heavy mass.", "These masses can depend strongly on the U, and with the same U two codes differed by a quarter in one of our tests. Real carriers in such a crystal may hop as small polarons, which are left out.", "Coordinates of k are in the reciprocal axes of the conventional cell.", "The remaining notes are on the crystal's structure and ground state.", "In our tests on oxides, the gap in r²SCAN with a U missed measured ones by 0.5 eV on average, and was about as often too wide as too narrow.", "r²SCAN+U can choose the wrong magnetic order, or give one to a crystal that really has none."], "caution": "Some of these results are doubtful; see the notes after them.", "values": {"electron_mass_mₑ": 3.9, "electron_masses_by_direction_mₑ": {"along a": 1.8, "along c": 7.4, "along b": 15}, "electron_density_of_states_mass_mₑ": 4.7, "effective_density_of_conduction_states_at_300_K_per_cm3": 2.6e+20, "conduction_bottom_at": "zone-boundary point k = (0.5, 0, 0.5)", "distance_to_the_next_conduction_band_of_its_spin_eV": 0.0, "distance_to_the_conduction_bottom_of_the_other_spin_eV": 0.85, "hole_mass_mₑ": 4.7, "hole_masses_by_direction_mₑ": {"along a": 3.2, "along b": 5.6, "along c": 6.6}, "hole_density_of_states_mass_mₑ": 3.4, "effective_density_of_valence_states_at_300_K_per_cm3": 1.6e+20, "valence_top_at": "Γ", "distance_to_the_next_valence_band_of_its_spin_eV": 0.0, "distance_to_the_valence_top_of_the_other_spin_eV": 1.15}, "structure": {"cell": {"a": 5.767, "b": 7.433, "c": 9.867}, "sites": [["K", "4a", 0.0132, 0.0934, 0.0793], ["Sr", "4a", 0.0203, 0.2512, 0.6965], ["Mn", "4a", 0.0147, 0.5244, 0.0836], ["O", "4a", 0.0074, 0.4335, 0.9261], ["O", "4a", 0.0687, 0.7455, 0.0657], ["O", "4a", 0.2353, 0.9823, 0.3328], ["O", "4a", 0.245, 0.4432, 0.1702]], "relaxed_in": "r²SCAN+U (U = 1.7 eV on Mn)", "starting_structure": "a calculated one from the Open Quantum Materials Database"}, "ground_state": {"method": "r²SCAN+U", "program": "dft", "energy_above_hull_meV_per_atom": 0, "magnetic_order": "ferromagnetic", "kind_of_order_is_decided_in_this_method": false}, "notes_on_the_results": {"notes": ["Two bands of one spin meet at the conduction bottom, to within 5 meV.", "The gap of these bands, 2.01 eV, is well under HSE06's, 3.42, but HSE06 can overstate the gaps of such compounds, so either may be the nearer.", "The remaining notes are on the crystal's structure and ground state.", "The magnetic order is undecided, since the lowest states are too close to rank with confidence.", "The gap depends on the order: in r²SCAN+U and on the same k-points, another state, with opposed spins and no net moment, has a gap that is 0.16 eV wider."], "on_the_method": {"known_error": "We have no test on magnets or on bands as narrow as its electrons' and holes', whose masses depend strongly on the functional and the U, and whose real carriers often hop as small polarons."}}, "run_times": {"this_property": ["r²SCAN+U single point with band energies, 5 runs (28 atoms, 90 k-points, spin-polarised): from 78 s (bands at 30 k-points) to 4.7 min (bands at 320 k-points) on 16 vCPUs (Intel Xeon), summing to 18 min.", "BoltzTraP2, band interpolation and Boltzmann transport (28 atoms, 16 bands, 430 irreducible k-points): 7 s on 4 vCPUs (AMD EPYC).", "Together these used 4.8 vCPU-hours."]}}